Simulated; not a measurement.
{"formula": "FePdAs", "space_group": "P2_1/m", "property": "magnetic ground state among collinear orders", "method": {"name": "r²SCAN", "program": "dft", "known_error": "On metals of V to Ni other than oxides and halides in our tests, it told rightly whether a magnet has a net moment or is an antiferromagnet in 82 of 96, made strong magnets' net moments 14% too large on average, and gave moments to 13 of 22 that have no magnetic order. Its competing phases and elements may have used any of our builds. Put on one zero, their energies agreed within 0.13 meV per atom in nine of ten, but about one magnetic run in fifty ended in another state."}, "notes": ["The moments are spins alone, and a site's is that within a sphere whose radius is about 0.4 of its atom's shortest bond.", "r²SCAN puts the magnetic metals Cr, Fe and Co too low in energy beside many of their compounds, so one that has been made can seem unstable, most of all where that element is among its competing phases.", "Plain r²SCAN's moments in the antiferromagnetic metals that we tested were about right where the measured ones are large, but 1 to 2 μB too high where those are about 2 μB or less. Plain r²SCAN also gives moments, small or large, to many metals that have no magnetic order.", "In square sheets of Fe in tetrahedra, r²SCAN gives moments that are too large, and often a gap. Real crystals with such sheets are mostly metals, with smaller moments or, as in FeSe and LiFeAs, no magnetic order."], "caution": "Some of these results are doubtful; see the notes after them.", "structure": {"cell": {"a": 3.841, "b": 3.681, "c": 6.251, "beta": 96.36}, "sites": [["Fe", "2e", 0.2229, 0.25, 0.0008], ["Pd", "2e", 0.6982, 0.25, 0.6603], ["As", "2e", 0.761, 0.25, 0.2595]], "relaxed_in": "r²SCAN", "starting_structure": "a calculated one from the Alexandria database"}, "values": {"magnetic_order": "antiferromagnetic", "kind_of_order_is_decided_in_this_method": true, "net_moment_μB_per_formula_unit": 0.0, "site_moments_μB": {"Fe": [2.63, -2.63], "Pd": [0.08, -0.08], "As": [0.04, -0.04]}, "list_of_orders": [{"order": "parallel spins", "energy_meV_per_magnetic_atom": 0}, {"order": "spins opposed in none of the Fe–Fe pairs at 2.65 Å and half at 6.35 Å", "energy_meV_per_magnetic_atom": 9.9}, {"order": "spins opposed in none of the Fe–Fe pairs at 2.65 Å and all at 6.35 Å", "energy_meV_per_magnetic_atom": 25}, {"order": "spins opposed in 1/4 of the Fe–Fe pairs at 2.65 Å and none at 6.35 Å", "energy_meV_per_magnetic_atom": 34}, {"order": "the ground state's order (spins opposed in half of the Fe–Fe pairs at 2.65 Å and all at 6.35 Å)", "energy_meV_per_magnetic_atom": 61}, {"order": "spins opposed in all of the Fe–Fe pairs at 2.65 Å and none at 6.35 Å", "energy_meV_per_magnetic_atom": 216}]}, "ground_state": {"method": "r²SCAN", "program": "dft", "energy_above_hull_meV_per_atom": 51}, "notes_on_the_results": {"notes": ["By their coarse meshes of k-points, the list's energies can be several meV off.", "The crystal's relaxation began in space group P4/nmm with 6 atoms in the primitive cell, and didn't keep that symmetry.", "Another structure of this formula, one built by analogy in space group P-62m, lies 9 meV per atom below the crystal.", "Spins are parallel out to 2.51 Å, and opposed in all of the Fe–Fe pairs at 2.82 Å and in none at 3.68 Å. The spins form (1 0 −1) layers 1.5 to 1.9 Å apart, two up and two down. In the usual tetragonal axes of the undistorted crystal, they are (101) layers.", "This is the lowest state found from 11 collinear starts. The list's distances and energies, per Fe, are from rougher runs with fewer k-points, on the structure relaxed from parallel spins. With the two compared states relaxed and with the full k-points, this state lies 57 meV per Fe below parallel spins. The list leaves out further states, from +72 up.", "This order ends lower than in the list, after a relaxation that strains the crystal by up to 6.0% and shifts atoms by up to 0.24 Å."]}}